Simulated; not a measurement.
{"formula": "PdSO4", "space_group": "C2/c", "property": "elastic stiffness", "method": {"name": "r²SCAN, from the stresses under strains of about 1% with the atoms relaxed, at 0 K", "program": "dft", "known_error": "In our tests of r²SCAN on semiconductors and insulators without moments, the bulk modulus was typically 6% from the measured one (167 crystals), and the shear modulus 4%, mostly too high (57)."}, "notes": ["The constants are the independent ones, in Voigt's notation, with x along a and y in the plane of a and b.", "The first three moduli are a polycrystal's, as Hill's means of Reuss's and Voigt's bounds, and they give the sound speeds and the Debye temperature. The hydrostatic bulk modulus is a single crystal's, in the limit of zero pressure. The minimum conductivity is Cahill's estimate of what vibrations alone would carry in the same solid fully disordered, at high temperature, and isn't the crystal's.", "An elastically stable crystal can still have unstable vibrations.", "The remaining notes are on the crystal's structure and ground state.", "In our tests on compounds of Rh, Ir, Pd, Pt or Au with oxygen or a halogen, the gap in r²SCAN was typically 30 to 50% narrower than HSE06's, which may itself be too wide."], "caution": "Some of these results are doubtful; see the notes after them.", "structure": {"cell": {"a": 7.471, "b": 6.02, "c": 7.691, "beta": 99.67}, "sites": [["Pd", "4c", 0.25, 0.25, 0], ["S", "4e", 0, 0.0779, 0.25], ["O", "8f", 0.0135, 0.2173, 0.0932], ["O", "8f", 0.1682, 0.0577, 0.7856]], "relaxed_in": "r²SCAN", "starting_structure": "a calculated one from the Materials Project"}, "values": {"bulk_modulus_GPa": 25.6, "shear_modulus_GPa": 12.5, "young_modulus_GPa": 32.4, "poisson_ratio": 0.29, "elastically_stable": true, "elastic_constants_GPa": {"C11": 74.8, "C12": 25.9, "C13": 27.1, "C22": 22.7, "C23": 15.7, "C33": 62.7, "C44": 14.5, "C55": 39.5, "C66": 22.8, "C15": -22.4, "C25": 6.5, "C35": -27.1, "C46": 2.3}, "density_g_per_cm3": 3.94, "hydrostatic_bulk_modulus_GPa": 18.2, "bulk_modulus_bounds_GPa": [18.2, 33.1], "shear_modulus_bounds_GPa": [3.6, 21.5], "universal_anisotropy_index": 25, "bulk_over_shear_modulus": 2.04, "young_moduli_along_x_y_z_GPa": [11.7, 2.5, 13.7], "linear_compressibilities_along_x_y_z_per_TPa": [-27.8, 97.9, -14.7], "longitudinal_sound_speed_km_per_s": 3.28, "transverse_sound_speed_km_per_s": 1.78, "mean_sound_speed_km_per_s": 1.99, "debye_temperature_K": 245, "minimum_lattice_thermal_conductivity_W_per_m_K": 0.65}, "ground_state": {"method": "r²SCAN", "program": "dft", "energy_above_hull_meV_per_atom": 9, "magnetic_order": "none"}, "notes_on_the_results": {"notes": ["The crystal is so anisotropic that its polycrystal's moduli are only a rough guide.", "Its softest strain costs so little that a small error could make it unstable, so the shear modulus, and all that follows from that, is rough.", "The remaining notes are on the crystal's structure and ground state.", "The crystal lies 9 meV per atom above another structure of this formula, one from OQMD in space group P4_2/m."]}, "run_times": {"this_property": ["r²SCAN relaxation in a fixed cell for the elastic constants, 9 runs (12 atoms, 108 k-points): from 9 s (2 steps) to 36 s (6 steps) on 4 vCPUs, summing to 3.5 min."]}}